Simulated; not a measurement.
{"formula": "ZnTe", "space_group": "P6_3mc", "property": "vacancy", "of": {"defect": "Te vacancy", "charge": 0}, "method": {"name": "r²SCAN+rVV10 supercell, relaxed in a fixed cell", "program": "dft", "known_error": "In 25 pure metals the vacancy's energy was 0.3 eV from the measured one on average and up to 1.1 eV off, and five vacancies other than O's in compounds with a gap were 0.2 to 1.1 eV too low; no alloy or metallic compound was checked, and of magnetic compounds only two oxides, whose O vacancies were 0.3 and 0.9 eV too high."}, "notes": ["It is in a supercell of 72 atoms that repeats every 12.9 Å.", "In the compound the chemical potential of Te is at most its element's, and wherever it is lower, the vacancy costs less by as much.", "Only the neutral defect was calculated, though in a crystal with a gap a charged one may cost less.", "The values leave out spin–orbit coupling.", "The remaining notes are on the crystal's structure and ground state.", "A real form can lie above another if it is made at high pressure or temperature. DFT can also misrank two forms, as r²SCAN puts rutile above anatase, and hcp Co above bcc.", "The gap in r²SCAN+rVV10 is typically 20 to 30% too narrow, by our tests.", "With spin–orbit coupling a gap in r²SCAN+rVV10 is usually too narrow, so it needn't be nearer the real one than the gap without."], "structure": {"cell": {"a": 4.288, "c": 7.065}, "sites": [["Zn", "2b", "1/3", "2/3", 0], ["Te", "2b", "1/3", "2/3", 0.3732]], "relaxed_in": "r²SCAN+rVV10", "starting_structure": "a measured one from the Crystallography Open Database"}, "values": {"formation_energy_with_its_atom_put_in_its_element_eV": 3.52, "the_same_with_no_atom_moved_eV": 4.42, "element_as": "trigonal Te (space group P3_121)", "change_of_net_moment_muB": 0.0}, "ground_state": {"method": "r²SCAN+rVV10", "program": "dft", "energy_above_hull_meV_per_atom": 6, "magnetic_order": "none"}, "notes_on_the_results": {"notes": ["Relaxing moves the nearest atoms: 4 Zn by between 0.88 Å inwards and 0.52 Å outwards. The only distance that shortens by 0.4 Å or more, to under 3.6 Å, is Zn–Zn, from 4.31 to 2.49 Å.", "The crystal's gap in r²SCAN+rVV10 is 1.88 eV, and the vacancy leaves no level deep in it, and no free electrons or holes. Its filled levels lie in the valence band or near it, so any electrons that it frees lie that low, which doesn't rule out a deep donor.", "A learned potential (PET-OMat) gave DFT its first guess. It also pushed the atoms around this vacancy to look for other minima, and the lowest that it reached in that way led DFT to the form that counts. Such a search can miss a still lower one. Also relaxed: the same site from its first guess, 0.29 eV higher (its largest move is Zn's 0.71 Å and its shortest new contact is Zn–Zn at 3.06 Å); the same site from the undistorted crystal, 0.36 eV higher (its largest move is Zn's 1.30 Å and its shortest new contact is Zn–Zn at 3.29 Å).", "The remaining notes are on the crystal's structure and ground state.", "The crystal lies 6 meV per atom above another structure of this formula, a measured one (COD 1540181) in space group F-43m."]}, "run_times": {"this_property": ["The learned potential PET-OMat, relaxations of a supercell with a vacancy (71 atoms, 1 defect position): 39 s on 16 vCPUs (Intel Xeon).", "r²SCAN+rVV10 relaxation in a fixed cell, 4 runs (2×2×2 k-mesh): from 84 s (71 atoms, 10 steps) to 1.8 min (71 atoms, 6 steps) on 16 vCPUs (AMD EPYC), summing to 6.3 min.", "r²SCAN+rVV10 single point, 8 runs (71 atoms): from 30 s (2×2×2 k-mesh) to 76 s (2×2×2 k-mesh, spin-polarised) on 16 vCPUs (AMD EPYC), summing to 8.1 min.", "r²SCAN+rVV10 single point, 2 runs (4 atoms): 6 s (324 k-points) and 6 s (144 k-points) on 4 vCPUs (AMD EPYC).", "Together these used 4.0 vCPU-hours.", "Its runs, timed or not, include those on the perfect crystal, but not any shared ones behind its element's energy."]}}